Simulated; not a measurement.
{"what": "The passage of one Xe atom from the gas through monolayer h-BN with a six-atom hole (one ring) whose 6 rim atoms each carry one H.", "series": ["Gases through monolayer h-BN with a six-atom hole (one ring) whose 6 rim atoms each carry one H (the gas changes)", "Xe through openings in monolayer h-BN (the opening changes)", "Xe through sheets with a six-atom hole (one ring) whose 6 rim atoms each carry one H (the sheet changes)"], "method": "Plane-wave PAW DFT in VASP 6.6.1, with Gaussian smearing of 0.01 eV, and a correction of the energy for the cell's dipole. Structures, and every value that names no other method, are from r²SCAN+rVV10 on Γ alone, at its own lattice constant. Structures, paths and vibrations are on quicker settings (450 eV, coarser grids and softer datasets), and the values under energies are single points at 500 eV. At each minimum and top the next lower total moment was tried too. So was the next higher, if the free guest and the empty sheet have that much, if moments were opposed, or if the gap for turning a spin was under 1.2 eV. Where a low-lying state had two or more unpaired electrons on separate atoms, one start with those opposed was tried as well. The values of HSE06+D3(BJ), rev-vdW-DF2, RPBE+D3(0) are single points at those structures, from r²SCAN+rVV10's lowest spin state and any of another total within 0.4 eV, and not their own minima or saddles. D3 is added by the library dftd3, with no three-body term. The periodic cell is neutral, with one guest, and the sheet free-standing, with no substrate or field. Spin is collinear, with no spin–orbit coupling. Energies are static, with no zero-point or thermal terms, except where they say so.", "search": "The learned potential PET-MAD-S 1.6 proposed the structures. It relaxed the gas from 36 random places and turns within the sheet, each at a fixed height and within 3.1 Å of the defect's middle, and from ten above it. From 4 of the lowest of those in which the gas and the sheet stayed whole, it pulled the gas out to both sides, which gave 4 whole ways through. r²SCAN+rVV10 followed the lowest from end to end, by our own optimiser: each image was relaxed across the path, with a spring to its proposed place, and the saddles of any highest humps were then converged with no spring. A saddle's order was tested only in the gas's own vibrations. Minima were relaxed in r²SCAN+rVV10 with every atom free and the cell fixed. No way was tried on which the gas comes out in pieces or changes atoms with the sheet, and reactions weren't searched for, so a lower route or minimum may exist.", "lab_check": "This kind missed four of its five marks against measurements, in r²SCAN+rVV10, one of them only for want of two rates. The barriers out of bilayer silica's cage for Ar, Kr and Xe are 1% under, 11% over and 22% over those that we infer from release temperatures on Ru (Zhong et al., Adv. Funct. Mater. 29, 1806583), so their rise from Ar to Xe is 57% too steep. Ten wells on graphene are 19% deeper in all than values scaled from graphite's, and neon's twice as deep. Three wells' heights are within 4%. Of twelve measured limits on rates through perfect sheets, ten are met, and for two we have no rate. We found no measured barrier for a known vacancy, boundary or hole, so those are unchecked.", "known_errors": "The search can miss a lower path or minimum. Eight random cases were searched again, harder and from another seed: seven gave the same within 2 meV, and one a top 16% higher. In cells 1.8 times as large, three cases on graphene and h-BN had tops and wells within 7%. The other functionals are at the main one's lattice constant, so part of their spread is strain. In graphene and h-BN, RPBE gains about 0.8 eV for each Å by which the sheet's bonds lengthen in all, which can be most of a low barrier, and rev-vdW-DF2 a third of that. On the chalcogenides that turns the relaxations' noise into up to 0.01 eV, or all of helium's well. ", "definitions": "Energies count from the free, relaxed gas and the empty sheet, unless they say otherwise. The path runs from above the sheet to below it. A height is that of the gas's centre of mass over the sheet's middle plane, as that lies about the opening. A well is a minimum in which the gas is whole, and none of its atoms lies within 1.2 times their covalent radii's sum of one of the sheet's. A minimum that fails that test counts as bonded, but for a noble gas's. The energy that is simply called the well's is that of the lowest before the path's first hump, or where the faces are alike, of any deeper one after its last, whose mirror image would come first. One within the opening is any between the first and last humps, and can lie outside the sheet. The contacts are the shortest, and the tightest for the atoms' covalent radii, and needn't be whole shells. An element's widening is the mean move, away from the gas and within the sheet's plane, of its atom that is nearest to the gas and any up to 0.3 Å further.", "empty_sheet": {"cell": "B33N33H6", "lattice_constant_A": 2.498, "faces_are_alike": true, "widest_straight_channel_radius_to_the_nuclei_A": 1.72, "buckling_A": 0.01, "cell_moment_muB": 0, "gap_between_the_cells_levels_at_Γ_eV": {"r²SCAN+rVV10": 4.93, "HSE06+D3(BJ)": 5.62}, "about": "It was relaxed from the lowest form that an earlier search, in our DFT code, had found from starts near the plain cut. One whose atoms have hopped to other sites could be lower.", "largest_move_as_the_opening_relaxed_A": 0.17}, "free_gas": {"moment_muB": 0}, "energies": {"top_over_the_free_gas_eV": {"r²SCAN+rVV10": 2.87, "HSE06+D3(BJ)": 2.93, "rev-vdW-DF2": 2.64, "RPBE+D3(0)": 2.54}, "well_over_the_free_gas_eV": {"r²SCAN+rVV10": -0.17, "HSE06+D3(BJ)": -0.193, "rev-vdW-DF2": -0.154, "RPBE+D3(0)": -0.152}, "top_over_the_well_eV": {"r²SCAN+rVV10": 3.04, "HSE06+D3(BJ)": 3.12, "rev-vdW-DF2": 2.79, "RPBE+D3(0)": 2.69}}, "agreement": {"top_over_the_free_gas": "The 4 functionals span 0.39 eV (14% of r²SCAN+rVV10's value), and agree on the sign.", "well_over_the_free_gas": "The 4 functionals span 0.041 eV (24% of r²SCAN+rVV10's value), and agree on the sign.", "note": "At the top the sheet's bonds are 0.72 Å longer in all than when it is empty. By a fit across our cases, that alone lowers RPBE+D3(0)'s value by about 0.6 eV, as the sheet isn't at its own lattice constant, so the spread here isn't that of the fully relaxed methods."}, "the_gas's_vibrations_per_cm": {"about": "Harmonic, with the sheet held still, and negative where imaginary. Those under about 100 are within the noise.", "at_the_top": [121, 124], "along_the_path": -44}, "what_zero_point_energy_would_add_to_the_top_eV": 0.015, "rates": {"about": "Passages a second through one opening, from the gas at 1 bar, by harmonic transition-state theory with no tunnelling: the prefactor times exp(−top/kT). The prefactor has the ideal gas's free energy, and its vibrations and zero-point energy, free and at the top, with the sheet held still and soft or imaginary modes taken as at least 50 cm⁻¹. It counts one saddle, however many alike there are, and assumes that the opening is empty, so it's rough, by a factor of ten or more. A method whose rate would exceed that at which the gas arrives at the channel is left out.", "at_25_C": {"the_gas's_entropy_J_per_mol_K": 170, "log10_of_arrivals_per_s": 8.1, "log10_of_the_prefactor_per_s": 5.5, "log10_of_the_rate_per_s": {"r²SCAN+rVV10": -43.1, "HSE06+D3(BJ)": -44.1, "rev-vdW-DF2": -39.2, "RPBE+D3(0)": -37.5}, "spread_in_decades": 6.6}, "at_400_C": {"the_gas's_entropy_J_per_mol_K": 187, "log10_of_arrivals_per_s": 7.9, "log10_of_the_prefactor_per_s": 5.6, "log10_of_the_rate_per_s": {"r²SCAN+rVV10": -15.8, "HSE06+D3(BJ)": -16.3, "rev-vdW-DF2": -14.1, "RPBE+D3(0)": -13.4}, "spread_in_decades": 2.9}}, "well_before_the_top": {"height_A": 2.9, "from_the_axis_A": 0.26, "closest_contacts_A": ["Xe to H 3.46", "Xe to H 3.49", "Xe to H 3.50", "Xe to H 3.51", "Xe to H 3.53", "Xe to B 4.06"], "bader_charge_e": 0.01, "largest_move_of_a_sheet_atom_A": 0.26, "cell_moment_muB": 0, "gap_between_the_cells_levels_at_Γ_eV": {"r²SCAN+rVV10": 4.98, "HSE06+D3(BJ)": 5.68}}, "top_of_the_path": {"height_A": -0.2, "from_the_axis_A": 0.0, "closest_contacts_A": ["Xe to H 2.38", "Xe to H 2.38", "Xe to H 2.48", "Xe to B 3.14", "Xe to B 3.14", "Xe to H 2.68"], "bader_charge_e": 0.07, "widening_A": {"H": 0.16, "B": 0.15}, "largest_move_of_a_sheet_atom_A": 1.78, "cell_moment_muB": 0, "gap_between_the_cells_levels_at_Γ_eV": {"r²SCAN+rVV10": 4.86, "HSE06+D3(BJ)": 5.54}, "energy_of_deforming_the_sheet_alone_eV": 1.76}, "path": {"about": "In r²SCAN+rVV10 on the quicker settings, with the smearing's entropy. Here energies count from the first image, in which the gas is already near the sheet, at about -0.16 eV from the free gas. The images include the saddles that were climbed. The others are only roughly relaxed, on springs, and can lie a few per cent over those. Of two humps that mirror each other only one was climbed.", "images_height_A": [3.01, 2.47, 1.98, 1.48, 1.01, 0.55, 0.11, -0.2, -0.75, -1.16, -1.49, -1.99, -2.48, -3.01], "images_eV": [0.0, 0.04, 0.27, 0.8, 1.58, 2.38, 2.87, 2.97, 2.62, 1.95, 0.93, 0.26, 0.03, -0.01], "saddles": [{"height_A": -0.2, "eV": 2.97}]}, "structures": {"about": "Cartesian positions in Å, from r²SCAN+rVV10, of the guest and then of 24 of the sheet's atoms about its way.", "cell": [[14.99, 0.0, 0.0], [-7.495, 12.982, 0.0], [0.0, 0.0, 14.0]], "empty": ["B -1.25 3.61 0.00", "N 0.00 2.95 0.00", "B 2.50 -2.89 0.00", "N 2.55 -1.47 0.00", "B 2.53 1.46 0.01", "N 3.75 0.73 0.00", "B 1.25 3.61 0.00", "N 2.51 2.88 0.00", "B 3.75 -0.72 0.00", "N -3.75 0.73 0.00", "B -2.50 -2.89 0.00", "N -1.24 -3.61 0.00", "B -3.75 -0.72 0.00", "N -2.55 -1.47 -0.01", "B -2.53 1.46 0.00", "N -2.51 2.88 0.00", "B 0.00 -2.92 0.00", "N 1.24 -3.61 0.00", "H 0.00 -1.72 0.00", "H -1.68 -0.97 -0.01", "H -1.49 0.86 0.00", "H 0.00 1.94 0.00", "H 1.49 0.86 0.01", "H 1.68 -0.97 0.01"], "well_before_the_top": ["Xe -0.18 -0.18 2.86", "B -1.25 3.61 0.00", "N 0.00 2.94 0.02", "B 2.50 -2.89 -0.02", "N 2.55 -1.47 0.00", "B 2.53 1.46 0.00", "N 3.75 0.73 0.02", "B 1.25 3.61 0.03", "N 2.51 2.88 0.03", "B 3.75 -0.72 0.02", "N -3.75 0.73 -0.07", "B -2.50 -2.89 -0.08", "N -1.24 -3.61 -0.09", "B -3.75 -0.72 -0.07", "N -2.55 -1.47 -0.12", "B -2.53 1.46 -0.10", "N -2.51 2.88 -0.03", "B 0.00 -2.92 -0.14", "N 1.25 -3.61 -0.05", "H 0.00 -1.73 -0.26", "H -1.68 -0.97 -0.16", "H -1.50 0.87 -0.21", "H 0.00 1.94 0.01", "H 1.49 0.86 -0.07", "H 1.68 -0.97 -0.02"], "top_of_the_path": ["Xe 0.00 0.00 -0.25", "B -1.26 3.62 0.16", "N -0.04 3.02 0.63", "B 2.50 -2.90 0.16", "N 2.60 -1.55 0.63", "B 2.63 1.52 1.07", "N 3.79 0.72 0.73", "B 1.25 3.65 0.58", "N 2.52 2.92 0.73", "B 3.78 -0.74 0.58", "N -3.79 0.75 -0.63", "B -2.53 -2.93 -0.74", "N -1.25 -3.65 -0.63", "B -3.80 -0.72 -0.74", "N -2.67 -1.54 -1.11", "B -2.63 1.60 -0.84", "N -2.49 2.88 -0.16", "B 0.07 -3.08 -0.84", "N 1.25 -3.60 -0.16", "H 0.21 -2.26 -1.68", "H -1.86 -1.08 -1.49", "H -1.85 1.31 -1.68", "H -0.08 2.06 0.92", "H 1.75 1.01 1.70", "H 1.75 -1.10 0.93"]}, "run_times": ["r²SCAN+rVV10 relaxations of the perfect sheet's unit in VASP, at eight lattice constants (2 atoms): 412 s on 8 vCPUs (AMD EPYC).", "r²SCAN+rVV10 relaxation in VASP, with any trials of other spin states, 8 runs (72 to 73 atoms): 176 to 1,063 s each on 16 vCPUs (AMD EPYC, Intel Xeon).", "a search for resting places and paths, by the learned potential PET-MAD-S 1.6 (73 atoms): 835 s on 8 vCPUs (AMD EPYC).", "r²SCAN+rVV10 relaxation of one image across its path, in VASP, 14 runs (73 atoms): 166 to 409 s each on 16 vCPUs (AMD EPYC, Intel Xeon).", "r²SCAN+rVV10 search for a saddle in VASP, with the guest's vibrations and any trials of other spin states there (73 atoms): 536 s on 16 vCPUs (Intel Xeon).", "single points in VASP, with any trials of other spin states, by r²SCAN+rVV10, rev-vdW-DF2, RPBE+D3(0), 3 runs (72 to 73 atoms): 350 to 542 s each on 16 vCPUs (AMD EPYC).", "single points in VASP, with any trials of other spin states, by r²SCAN+rVV10, HSE06+D3(BJ), 3 runs (72 to 73 atoms): 251 to 377 s each on 32 vCPUs (AMD EPYC).", "single points in VASP, with any trials of other spin states, by r²SCAN+rVV10 (72 atoms): 194 s on 16 vCPUs (AMD EPYC).", "single points in VASP, with any trials of other spin states, by r²SCAN+rVV10, rev-vdW-DF2, RPBE+D3(0) (1 atoms): 146 s on 8 vCPUs (AMD EPYC).", "single points in VASP, with any trials of other spin states, by r²SCAN+rVV10, HSE06+D3(BJ) (1 atoms): 113 s on 8 vCPUs (AMD EPYC).", "single points in VASP, with any trials of other spin states, by r²SCAN+rVV10 (1 atoms): 55 s on 8 vCPUs (AMD EPYC)."]}